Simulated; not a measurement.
{"formula": "V5Mn", "space_group": "Cmmm", "property": "altermagnetism and spin splitting", "method": {"name": "r²SCAN", "program": "dft", "known_error": "Its classing of a given order agreed with a second analysis for all 137 antiferromagnets in our tests, so it is as sure as the calculated order and structure."}, "notes": ["In the calculated order, spins are opposed in all of the Mn–V2 pairs at 2.56 Å and in all of the Mn–V1 pairs at 2.57 Å. An element's sites are numbered as they come in the structure. The real crystal's pattern can be another.", "The remaining notes are on the crystal's structure and ground state.", "r²SCAN can give a metal moments that are too large, or that the real one lacks, and can choose the wrong order."], "values": {"is_altermagnet": false, "largest_spin_moment_within_a_sphere_μB": 2.17}, "structure": {"cell": {"a": 4.211, "b": 12.559, "c": 2.96}, "sites": [["V", "2a", 0, 0, 0], ["V", "4i", 0, 0.3341, 0], ["V", "4j", 0, 0.169, 0.5], ["Mn", "2c", 0.5, 0, 0.5]], "relaxed_in": "r²SCAN", "starting_structure": "a calculated one from the Alexandria database"}, "ground_state": {"method": "r²SCAN", "program": "dft", "energy_above_hull_meV_per_atom": 14, "magnetic_order": "antiferromagnetic"}, "notes_on_the_results": {"notes": ["It isn't an altermagnet, since a translation takes one spin's atoms to the other's, which makes the two spins' bands the same at every k-point. None of the orders that were searched is one."]}}